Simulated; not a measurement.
{"material": "amorphous Hf₄₉Al₂₉Zr₂₂ oxynitride with 45% N", "family": "amorphous high-κ oxides", "design": {"base": "Hf", "second": "Zr", "second_percent": 22, "third": "Al", "third_percent": 29, "fourth": null, "fourth_percent": 0, "nitrogen": 45}, "nominal_atomic_percent": {"Al": 11.53, "Hf": 19.49, "N": 27.1, "O": 33.12, "Zr": 8.75}, "method": "The learned potential PET-MAD-S 1.6 cooled 6 melts of about 103 atoms (starting temperature 4300 to 4500 K) at 94 to 99 K/ps, with its pressure corrected to DFT's, to 45% of their starting temperature, and then to 300 K in a few ps. r²SCAN+rVV10 then relaxed each glass's atoms and volume at 0 K. Springs kept the hot anions from pairing. So fast a quench leaves more disorder than a real glass has, and the composition may really crystallise or unmix. VASP then calculated the cells in r²SCAN+rVV10 at one k-point, without spin. A cell counts as relaxed if no force is over 0.15 eV/Å. A learned potential proposes how the ions follow a strain or a field, and directions in which it slides are pinned. That can leave one cell's modulus a fifth too high. The moduli are Voigt's averages, an upper bound. Neighbours are counted within 1.32 times the cation's usual distance to its three nearest anions, and their means are over the cations. The mean bond length averages each kind of bond's median. The formation energy is from the elements' crystals and molecules, whose runs had their own cutoff and k-meshes, with no correction. The electrons' responses are plain r²SCAN's. The spectrum is of independent electrons on a finer mesh, with the empty bands raised by HSE06's shift. Tauc's line is fitted where α is 30,000 to 200,000 per cm, and no gap is given where it ends well below the cells' lowest transitions. The index is at 633 nm, from ε∞ in a finite field, with that spectrum's dispersion.", "check_against_measurements": {"summary": "Against measurements on dense films and bulk glasses of oxides and oxynitrides, this method's mean error, and its root-mean-square error in a change, were: density 1% low and 5% (45 cases); Young's modulus 18% low and 21% (29 cases); index 1% high and 3% (34 cases); dielectric constant κ 3% low and 37% (76 cases); Tauc gap 13% low and 23% (31 cases, and 1 with no value). Over amorphous materials of all sorts, they were 1% high and 2% for 50 bond lengths, and 1% high and 13% for 53 coordination numbers. No formation energy or thermal conductivity was compared.", "properties": {"density": {"bar": "met", "least_change_taken_as_resolved": "12%"}, "Young's modulus": {"bar": "missed, with an error in a change of 21% (23% among films), against a bar of 11% and 64% for predicting no change", "least_change_taken_as_resolved": "26%"}, "refractive index": {"bar": "missed, with an error in a change of 4.1% among films, against a bar of 3.5% and 19% for predicting no change", "least_change_taken_as_resolved": "7%"}, "dielectric constant κ": {"bar": "missed, with an error in a change of 37% (45% among films), against a bar of 15% and 90% for predicting no change", "least_change_taken_as_resolved": "57%"}, "Tauc gap": {"bar": "missed, with an error in a change of 23%, against a bar of 9% and 39% for predicting no change", "least_change_taken_as_resolved": "26%"}, "mean bond length": {"bar": "missed, with an error in a change of 2.7% among films, against a bar of 2% and 22% for predicting no change", "least_change_taken_as_resolved": "4%"}, "mean coordination number": {"bar": "missed, with an error in a change of 13% (15% among films), against a bar of 10% and 69% for predicting no change", "least_change_taken_as_resolved": "17%"}}}, "density_g_per_cm3": {"mean": 7.335, "standard_error": 0.046, "cells": 6}, "youngs_modulus_gpa": {"mean": 159.754, "standard_error": 8.89, "cells": 6}, "refractive_index": {"mean": 2.353, "standard_error": 0.008, "cells": 4}, "static_dielectric_constant": {"mean": 21.921, "standard_error": 1.033, "cells": 4}, "tauc_gap_ev": {"mean": 3.368, "standard_error": 0.035, "cells": 4}, "mean_coordination": {"mean": 5.42, "standard_error": 0.04, "cells": 6}, "mean_bond_length_angstrom": {"mean": 2.076, "standard_error": 0.005, "cells": 6}, "formation_energy_ev_per_atom": {"mean": -2.622, "standard_error": 0.007, "cells": 6}, "reuss_lower_bound_on_youngs_modulus_gpa": 142.731, "neighbours": {"Al": {"N": {"number": 1.93, "median_distance_angstrom": 1.866}, "O": {"number": 2.282, "median_distance_angstrom": 1.797}}, "Hf": {"N": {"number": 2.942, "median_distance_angstrom": 2.144}, "O": {"number": 2.883, "median_distance_angstrom": 2.127}}, "N": {"Al": {"number": 0.82, "median_distance_angstrom": 1.866}, "Hf": {"number": 2.114, "median_distance_angstrom": 2.144}, "Zr": {"number": 0.994, "median_distance_angstrom": 2.165}}, "O": {"Al": {"number": 0.794, "median_distance_angstrom": 1.797}, "Hf": {"number": 1.696, "median_distance_angstrom": 2.127}, "Zr": {"number": 0.804, "median_distance_angstrom": 2.18}}, "Zr": {"N": {"number": 3.074, "median_distance_angstrom": 2.165}, "O": {"number": 3.037, "median_distance_angstrom": 2.18}}}, "spectrum": {"note": "Near and below the gap it includes the defect states that so fast a quench leaves.", "photon_energy_ev": [2.4, 2.9, 3.4, 3.9, 4.4, 4.9, 5.4, 5.9, 6.4], "epsilon_2": [0.0, 0.0, 0.04, 0.512, 1.53, 2.848, 3.966, 4.897, 5.508]}, "notes_on_the_results": {"remarks": ["HSE06's highest filled and lowest empty levels at Γ, which may be a defect's, lie 3.54, 3.35, 3.73, 3.47 eV apart in the cells. It puts the six levels on each side of the gap 0.84 eV further apart, on average, than r²SCAN does.", "Tauc's line is fitted to the cells' mean r²SCAN spectrum of independent electrons, raised by that much, where α is 30,000 to 200,000 cm⁻¹. α first reaches 10,000 cm⁻¹ at 3.65 eV and 100,000 cm⁻¹ at 4.35 eV.", "The cells' own indices are 2.356, 2.352, 2.333, 2.371, and those cells' mean density is 7.378 g/cm³."]}, "run_times": ["melt and quench on the learned potential PET-MAD-S 1.6 (with VASP's single points, to correct its pressure), 6 runs (101 to 103 atoms): 3,664 to 6,829 s each on 4 vCPUs (AMD EPYC, Intel Xeon).", "r²SCAN+rVV10 relaxation in VASP, 6 runs (101 to 103 atoms): 317 to 1,839 s each on 16 vCPUs (AMD EPYC, Intel Xeon).", "r²SCAN response to a field in VASP, 4 runs (101 to 103 atoms): 1,100 to 1,935 s each on 16 vCPUs (AMD EPYC, Intel Xeon).", "r²SCAN+rVV10 force constants in VASP, 4 runs (101 to 103 atoms): 499 to 764 s each on 16 vCPUs (AMD EPYC, Intel Xeon).", "r²SCAN+rVV10 elastic constants in VASP, 6 runs (101 to 103 atoms): 831 to 1,487 s each on 16 vCPUs (AMD EPYC, Intel Xeon).", "HSE06 levels in VASP, 4 runs (101 to 103 atoms): 164 to 308 s each on 16 vCPUs (AMD EPYC, Intel Xeon).", "r²SCAN optical spectrum in VASP, 4 runs (101 to 103 atoms): 614 to 989 s each on 16 vCPUs (AMD EPYC, Intel Xeon)."]}